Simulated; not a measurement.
{"formula": "C5H9LuN2O8", "space_group": "C222_1", "property": "refractive index and optical absorption", "method": {"name": "r²SCAN+rVV10 by independent particles, moved to HSE06's gap, without excitons, local fields, phonons or spin–orbit coupling", "program": "dft", "known_error": "In our tests on 54 crystals with direct gaps over 1.2 eV, it missed the refractive index measured below the gap by 3% on average, while Abbe numbers were about a quarter too high, and absorption near the edge was often only half the measured."}, "notes": ["r²SCAN puts lutetium's filled 4f level too high, so it may form the valence top here or mix into it, where a real crystal's doesn't.", "The onsets share the error of HSE06's gap. In our tests on 19 crystals other than halides to which it gave over 6 eV, HSE06 missed the measured gap, mostly an edge of absorption, by 0.65 eV on average, and was usually too narrow.", "Coordinates of k are in the reciprocal axes of the conventional cell.", "The remaining notes are on the crystal's structure and ground state.", "The gap in r²SCAN+rVV10 is typically 20 to 30% too narrow, by our tests."], "values": {"refractive_index_at_long_wavelengths": 1.6, "electronic_permittivity": 2.57, "refractive_index_at_589_nm": 1.62, "refractive_index_at_589_nm_by_polarisation": {"along a": 1.63, "along b": 1.65, "along c": 1.59}, "birefringence_at_long_wavelengths": 0.058, "birefringence_at_589_nm": 0.059, "abbe_number": 52, "onset_of_direct_absorption_at_1_per_μm_eV": 6.44, "onset_above_band_gap_eV": 0.11, "onset_of_direct_absorption_at_10_per_μm_eV": 6.82, "direct_absorption_at_589_nm_per_μm": 0, "efficiency_of_an_ideal_solar_cell_0.5_μm_thick_by_direct_absorption_percent": 0.0}, "structure": {"cell": {"a": 6.561, "b": 18.155, "c": 8.287}, "sites": [["N", "8c", 0.1417, 0.0603, 0.1662], ["H", "4a", 0.747, 0, 0], ["H", "4b", 0, 0.1537, 0.25], ["H", "4b", 0, 0.8111, 0.25], ["H", "8c", 0.1605, 0.0046, 0.1724], ["H", "8c", 0.2093, 0.2088, 0.4417], ["H", "8c", 0.2396, 0.0915, 0.0994], ["Lu", "4b", 0, 0.3567, 0.25], ["C", "4a", 0.5788, 0, 0], ["C", "4b", 0, 0.0937, 0.25], ["C", "4b", 0, 0.8717, 0.25], ["C", "8c", 0.2343, 0.2554, 0.5251], ["O", "8c", 0.013, 0.4491, 0.4284], ["O", "8c", 0.1669, 0.096, 0.7275], ["O", "8c", 0.173, 0.3178, 0.4816], ["O", "8c", 0.177, 0.257, 0.1565]], "relaxed_in": "r²SCAN+rVV10", "starting_structure": "a measured one from the Crystallography Open Database"}, "ground_state": {"method": "r²SCAN+rVV10", "program": "dft", "energy_above_hull_meV_per_atom": 121, "magnetic_order": "none"}, "notes_on_the_results": {"notes": ["Every transition is moved up by 1.36 eV, which makes the least direct gap 6.38 eV, as in HSE06. The band gap in HSE06 is 6.33 eV, and without phonons nothing is absorbed between the two.", "The transition across r²SCAN+rVV10's least direct gap, at the zone-boundary point k = (0.5, 0.5, 0), is forbidden or nearly so: its Kane energy 2|p|²/m is under 0.01 eV. The first transition at that point whose mean Kane energy is 1 eV or more lies 0.78 eV higher.", "Some polarisation reaches 1 per μm at 6.42 eV, and at 6.61 eV all of them do, a spread of 0.19 eV. By axis, it is first reached at 6.56 eV along a, 6.61 eV along b and 6.42 eV along c.", "Up to 13 eV, the mean ε₂, smoothed by 0.1 eV, has peaks of 2.9 at 7.3 eV, 2.8 at 7.7 eV and 2.9 at 11.2 eV."]}, "run_times": {"this_property": ["HSE06 single point with band energies (50 atoms, 15 k-points, bands at 6 k-points): 48 s on 16 vCPUs (AMD EPYC).", "r²SCAN+rVV10 single point with independent-particle optics (50 atoms, 48 k-points, 242 bands, k·p interpolation between the k-points): 51 s on 16 vCPUs (AMD EPYC).", "r²SCAN+rVV10 single point with independent-particle optics (50 atoms, 48 k-points, 1 k-point for the optics, 91 empty bands): 41 s on 16 vCPUs (AMD EPYC).", "Together these used 37 vCPU-minutes."]}}